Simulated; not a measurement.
{"formula": "Ba2Pa2O7", "space_group": "Imma", "property": "refractive index and optical absorption", "method": {"name": "r²SCAN with spin–orbit coupling, by independent particles, with the shift that would give HSE06's gap without the coupling, and without excitons, local fields or phonons", "program": "dft", "known_error": "In our tests it missed 15 measured gaps of compounds of Tl, Pb or Bi by 0.4 eV on average, mostly too low, and eight refractive indices were 4% too high."}, "notes": ["Each transition is smeared by 0.1 eV, which limits how well an onset is placed.", "r²SCAN misplaces the f levels of Pa, so the transitions from or to them are unreliable.", "The remaining notes are on the crystal's structure and ground state.", "Few compounds of Pa have been made, so a missing competing phase is likelier than usual.", "Where empty 5f levels set the gap, that in r²SCAN can be far narrower than a hybrid functional's, and we haven't tested it against measurement.", "With spin–orbit coupling a gap in r²SCAN is usually too narrow, so it needn't be nearer the real one than the gap without."], "values": {"refractive_index_at_long_wavelengths": 1.92, "electronic_permittivity": 3.68, "refractive_index_at_589_nm": 1.95, "refractive_index_at_589_nm_by_polarisation": {"along a": 1.94, "along b": 1.95, "along c": 1.96}, "birefringence_at_long_wavelengths": 0.021, "birefringence_at_589_nm": 0.022, "abbe_number": 42, "onset_of_direct_absorption_at_1_per_μm_eV": 5.17, "onset_above_band_gap_eV": 0.68, "onset_of_direct_absorption_at_10_per_μm_eV": 5.97, "direct_absorption_at_589_nm_per_μm": 0, "efficiency_of_an_ideal_solar_cell_0.5_μm_thick_by_direct_absorption_percent": 0.0}, "structure": {"cell": {"a": 8.253, "b": 11.424, "c": 8.292}, "sites": [["Ba", "4a", 0, 0, 0], ["Ba", "4c", 0.25, 0.25, 0.25], ["Pa", "4b", 0, 0, 0.5], ["Pa", "4d", 0.25, 0.25, 0.75], ["O", "4e", 0, 0.25, 0.8381], ["O", "8h", 0, 0.0938, 0.2822], ["O", "16j", 0.2054, 0.1189, 0.5656]], "relaxed_in": "r²SCAN", "starting_structure": "a guess, made by putting other elements into another crystal's structure, and relaxing or resizing it with learned potentials"}, "ground_state": {"method": "r²SCAN", "program": "dft", "energy_above_hull_meV_per_atom": 0, "magnetic_order": "none"}, "notes_on_the_results": {"notes": ["Every transition is moved up by 1.61 eV, which without the coupling would make the least direct gap 5.02 eV, as in HSE06. The coupling narrows r²SCAN's least direct gap by 0.36 eV, to 3.05 eV, which the shift makes 4.66 eV. It narrows r²SCAN's band gap by 0.33 eV, and the same change turns the 4.81 eV in HSE06 into 4.49 eV.", "Direct absorption that is under 1 per μm, but can still matter in a thick piece, begins at the least direct gap of 4.66 eV.", "The polarisations' onsets lie close together: their spread, from where one reaches 1 per μm to where all do, is 0.07 eV.", "Up to 12 eV, the mean ε₂, smoothed by 0.1 eV, has a peak of 4.8 at 10.7 eV.", "Without the coupling, by the same functional and shift, absorption would reach 1 per μm at 5.52 eV, which is 0.71 eV above its band gap of 4.81 eV; the spread between polarisations would be 0.19 eV; the index at 589 nm would be 1.95; the Abbe number would be 41.4; a film's efficiency would be 0.0%."]}, "run_times": {"this_property": ["r²SCAN single point (22 atoms, 3×3×3 k-mesh): 22 s on 4 vCPUs (Intel Xeon).", "HSE06 single point with band energies (22 atoms, 16 k-points, bands at 5 k-points): 3.0 min on 16 vCPUs (Intel Xeon).", "r²SCAN+SOC single point with band energies (22 atoms, 3×3×3 k-mesh, with a search for the band edges over many further k-points): 32 s on 16 vCPUs (Intel Xeon).", "r²SCAN+SOC single point with independent-particle optics (22 atoms, 48 k-points, 1,296-point k-mesh for the optics, 292 empty bands): 82 min on 32 vCPUs (Intel Xeon).", "r²SCAN single point with independent-particle optics (22 atoms, 48 k-points, 1,296-point k-mesh for the optics, 234 bands): 3.4 min on 16 vCPUs (Intel Xeon).", "r²SCAN single point with independent-particle optics (22 atoms, 48 k-points, 234 bands, k·p interpolation between the k-points): 3.3 min on 4 vCPUs (Intel Xeon).", "Together these used 46 vCPU-hours."]}}